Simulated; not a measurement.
{"material": "amorphous SiO₂/largely crystalline HfO₂ with an oxide layer of 50% Al and 50% In", "family": "dipole layers between amorphous silica and largely crystalline hafnia", "design": {"dopant": "Al", "codopant": "In", "share": 50}, "added_cations_1e14_per_cm2": {"Al": 3.63, "In": 3.63}, "method": "Learned potentials made this structure. NEP89 quenched the two films, and PET-MAD relaxed them, and then, with every mass set to 25 u, melted the middle of the stack at 5000 K, held it at 3200 K for 4.5 ps, cooled it to 1400 K in 9 ps and then to 100 K, and relaxed it. r²SCAN in our DFT code at 500 eV (PAW, Γ point, dipole correction) then relaxed it for up to 12 steps, towards 0.12 eV/Å. Atoms tagged 0 stayed where the potentials put them, and those tagged 2 moved as one body. The undoped stacks' and crystalline oxides' values were calculated beforehand in our DFT code, with the same PAW files. A threshold shift is the vacuum step of a blank, which is the same stack with a layer of HfO₂, less this stack's.", "check_against_measurements": {"summary": "This method missed its check against measured shifts twice. At first, against the stack with no layer, only three of La, Al, Y, Mg and Sc had the right sign, where four were asked. The blank was brought in after that, and Ti, Ta, Sr and three lanthanides were tried, the last with Y standing in for them in the melt. Differences between layers were then 0.32 V off (root mean square), where 0.25 was allowed and predicting no change gives 0.44. Against the blank, ten of the 11 shifts were too negative, and two of the three measured as positive weren't reproduced. The most negative shift was about twice the largest reported for it, and for the four new elements with negative measured shifts, differences were no better than predicting none. So the check supports a large change's direction, and not its size. Most measured doses are unknown, and two values are inferred from abstracts. The other elements, and the gap, thickness and energy, are unchecked.", "properties": {"threshold shift": {"bar": "missed, with differences between layers 0.32 V off, where 0.25 was allowed and predicting no change gives 0.44, and two of three measured positive shifts not reproduced", "least_change_taken_as_resolved": "0.75 V"}}}, "limits": "There is no silicon channel, gate metal or fixed charge, and the layer was put at the interface by hand. The potentials have no explicit long-range electrostatics. PET-MAD's energies favour large dipoles more than r²SCAN's do, so it probably exaggerates differences between layers. The slab's free faces can set its gap. The melt's height is fixed by an assumed volume for each oxide, which the added thickness mostly repeats.", "zero_of_the_shifts": "The blank only adds HfO₂ to HfO₂, which should shift nothing, yet its vacuum step lies 0.26 ± 0.05 V from that of the stack with no layer, for an unknown cause. So the zero of these shifts is unsure by about that much, and those from the blank were mostly more negative than the measured ones.", "cells": 128, "threshold_shift_V": {"mean": 0.037, "standard_error": 0.075}, "added_thickness_angstrom": {"mean": 2.18, "standard_error": 0.02}, "slab_gap_r2SCAN_plus_HSE06_opening_eV": {"mean": 4.143, "standard_error": 0.047}, "energy_per_cation_from_crystalline_oxide_eV": {"mean": 0.444, "standard_error": 0.029}, "single_cells_shifts_V": [-1.18, -0.3, -1.55, -1.53, 0.36, 1.15, -0.34, 0.28, -0.58, -0.2, -2.4, 0.25, -0.53, -0.58, 0.26, -1.21, 0.12, 1.1, 0.16, -0.38, -1.69, 0.12, 1.13, 0.98, 0.61, 0.66, 0.14, 0.19, -1.92, 1.13, 0.86, -0.1, -0.03, 0.26, -0.01, -1.49, -0.93, 0.21, 0.36, 0.38, -0.76, 0.55, -0.1, 0.52, 1.46, 0.9, 0.97, 0.35, 0.2, 1.01, 0.0, 0.02, 0.24, 0.75, 0.98, 1.47, -0.4, 0.91, -0.11, -0.59, 0.5, 0.58, -0.12, 1.16, 0.2, -0.64, -1.16, -0.69, -0.81, 0.5, -1.2, 1.65, 1.79, 0.2, -0.74, 0.41, -0.12, 0.08, -0.25, -0.54, -0.14, 0.25, -0.34, -0.56, 1.36, -0.85, -0.15, 0.95, -0.95, -0.63, -0.54, -0.71, 2.52, 0.28, 0.01, -0.11, 0.08, 0.37, -0.21, -0.24, -0.46, -0.3, 0.43, 0.26, 1.17, -0.16, -0.11, 0.79, 2.09, -1.58, -0.57, -1.88, -0.76, -0.22, 1.39, -0.66, -0.34, 0.08, 0.66, 0.43, -0.07, -0.2, 2.1, -0.12, -0.26, -0.24, 0.18, -0.2], "report": "Means over 128 cells, each ± its standard error. Learned potentials melted, quenched and relaxed them, and r²SCAN relaxed their middles further.\nThreshold shift from the blank: +0.04 ± 0.08 V. Single cells scatter by 0.85 V, with quartiles of −0.48, +0.01 and +0.50 V.\nThat is a dipole of +0.01 ± 0.03 D for each added cation, counted positive where the hafnia's side is positive.\nFrom the stack with no layer, the shift would be +0.30 ± 0.07 V. The check against measurements didn't settle which zero is better.\nFormal ionic charges on the same atoms, with no electronic screening, would give −0.18 ± 0.33 V from the blank.\nIn 4 of the cells, HSE06 at fixed atoms moves the shift by −0.05 ± 0.01 V. That isn't included.\nMeasured with Al alone, in other stacks: +40 mV for each 10¹⁴/cm² (Suarez-Segovia et al., IEEE Electron Device Letters), and +0.12 V for 0.56 nm of its oxide (Zheng et al., IEEE Transactions on Electron Devices, 2022).\nNo measured shift was compared for In.\nAl: effective coordination number 4.1, with Al–O bonds of 1.79 Å. Of its oxygens, 38% also bind Si and 58% Hf. Its depths have a standard deviation of 1.8 Å.\nIn: effective coordination number 4.6, with In–O bonds of 2.12 Å. Of its oxygens, 40% also bind Si and 60% Hf. Its depths have a standard deviation of 1.9 Å.\nAgainst the stack with no layer, Si–O–Si bridges change by −2.4 ± 0.2 a cell, and oxygens on just one Si by +5.0 ± 0.4. Against the blank, whose HfO₂ itself opens about two bridges, they change by −0.4 ± 0.2 and +0.9 ± 0.4.\nCells with an O–O bond: 1.\nThickness added to the stack with no layer: +2.18 ± 0.02 Å. The melt was held 2.21 Å taller, by an assumed 30.4 Å³ for each added cation with its oxygen, so this thickness mostly repeats an input.\nGap of the whole slab: 4.14 ± 0.05 eV, against 5.09 in the blank. It is r²SCAN's mean of 3.08 eV, plus the 1.07 eV that HSE06 adds in 4 of the cells.\nIn r²SCAN the highest filled state lies 95% on O, with 30% in the two unmelted outer layers. In r²SCAN the lowest empty state lies 53% on O, 34% on In, 8% on Hf, with 5% in the two unmelted outer layers. A state's shares are as our DFT code divides it among the atoms, and another division would give other shares.\nEnergy to take in a cation from Al₂O₃ (space group 167, relaxed in r²SCAN in VASP) and In₂O₃ (space group 206, relaxed in r²SCAN in VASP): +0.44 ± 0.03 eV. It includes what the fast quench leaves in the glass.\nr²SCAN's root mean square force on the melted atoms was 0.17 eV/Å before it relaxed them. The largest force left in a cell has a median of 0.10 eV/Å, and is at most 1.57.", "run_times": ["melt and quench of 2 cells with the learned potential PET-MAD, 64 runs (164 atoms): 1,983 to 5,738 s each on 4 vCPUs (AMD EPYC, Intel Xeon).", "r²SCAN relaxation in our DFT code, 128 runs (164 atoms): 97 to 1,461 s each on 16 vCPUs (AMD EPYC, Intel Xeon).", "HSE06 single point in our DFT code, 4 runs (164 atoms): 412 to 609 s each on 16 vCPUs (AMD EPYC)."]}